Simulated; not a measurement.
{"formula": "K2O2", "space_group": "Cmce", "property": "relaxed structure and ground state", "method": {"name": "r²SCAN+D3", "program": "dft", "in_general": "The crystal is relaxed with density functional theory in a plane-wave PAW code, using r²SCAN+D3, with spin. That is r²SCAN, a meta-GGA functional, with the D3(BJ) correction for dispersion forces. DFT starts from a learned potential's guess (PET-MAD or PET-OMat) where that lies near the starting structure, and from the starting structure too where the guess goes far. A few collinear magnetic orders are tried wherever a moment survives, and the relaxation keeps the starting symmetry unless such an order lowers it. All this is at 0 K, for perfectly ordered crystals, without zero-point energy, spin–orbit coupling or a Hubbard U. D3 adds an attraction between pairs of atoms, whose strength goes by their elements and their numbers of neighbours. It is used with Becke–Johnson damping and without its three-body term. D4 has one, but its pair terms differ too, since they depend on charges and have other fitted numbers. In the binding between layers, chains or molecules, that difference outweighed the triples in about half of 38 crystals that we compared. For some elements the pairs' strength can change abruptly with the number of neighbours, which put steps of up to 75 meV per atom in the energies of their measured crystals as we scaled the cells. Such steps turned up with Cr, Mn, Fe, Co, Ni, Ge, Mo, Tc, Ru, Pd, In, Sn, W, Re, Tl and Pb, though seldom with some of them."}, "notes": ["Its formula, as written here, counts as 2 formula units."], "structure": {"cell": {"a": 6.663, "b": 6.912, "c": 6.399}, "sites": [["K", "8e", 0.25, 0.159, 0.25], ["O", "8f", 0, 0.0879, 0.5691]], "relaxed_in": "r²SCAN+D3", "starting_structure": "a measured one from the Crystallography Open Database", "before_relaxation": {"space_group": "Cmce", "cell": {"a": 6.736, "b": 7.001, "c": 6.479}, "sites": [["K", "8e", 0.25, 0.16, 0.25], ["O", "8f", 0, 0.088, 0.566]]}}, "values": {"volume_Å3_per_atom": 18.42, "density_g_per_cm3": 2.48, "formation_energy_eV_per_atom": -1.239, "band_gap_eV": 3.03, "least_direct_gap_eV": 3.1, "magnetic_order": "none"}, "measured": ["Measured at an unlisted temperature: a = 6.736 Å, b = 7.001 Å and c = 6.479 Å (Wyckoff, Crystal Structures, volume 1, 1963; COD 9008989). The relaxed volume is 3.5% smaller. In the measured cell, the relaxed fractional coordinates put every atom within 0.02 Å of its measured place."], "notes_on_the_results": {"notes": ["Relaxed K₂O₂ (its formula unit is taken as KO): space group Cmce, 8 atoms in the primitive cell, 18.42 Å³ per atom, 2.48 g/cm³", "Neighbours: K has 6 O (2 at 2.65 and 4 at 2.68 Å). O has 1 O at 1.50 Å and 6 K (2 at 2.65 and 4 at 2.68 Å). The shortest K–K distance is 3.33 Å.", "Formation energy: −1.239 eV per atom, from bcc K (space group Im-3m) and O₂ molecules.", "Magnetism: no moments survive from a start with parallel spins.", "Band gap (r²SCAN+D3): 3.03 eV, indirect, from the zone-boundary point k = (0, 1, 0) to a point near k = (0, 0.32, 0). The least direct gap is 3.10 eV, at a point near k = (0, 0.32, 0). Here k is in the reciprocal axes of the conventional cell."]}, "run_times": {"this_calculation": ["r²SCAN+D3 single point, 2 runs (8 atoms): 6 s (72 k-points, spin-polarised) and 7 s (256 k-points) on 4 vCPUs (AMD EPYC).", "r²SCAN+D3 relaxation (8 atoms, 72 k-points, 5 steps): 7 s on 4 vCPUs (AMD EPYC).", "r²SCAN+D3 single point with band energies, 3 runs (8 atoms, 72 k-points): from 4 s (bands at 19 k-points) to 10 s (bands at 101 k-points) on 4 vCPUs (AMD EPYC), summing to 18 s.", "s-dftd3, D3 dispersion energies at several volumes (8 atoms): 1 s on 4 vCPUs (AMD EPYC).", "Together these used 2.6 vCPU-minutes."]}}